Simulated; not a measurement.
{"material": "amorphous Ta₇₆La₁₆Ti₈ oxide", "family": "optical oxide films and glasses", "design": {"base": "Ta", "second": "La", "second_percent": 16, "third": "Ti", "third_percent": 8, "fourth": null, "fourth_percent": 0}, "nominal_atomic_percent": {"La": 4.85, "O": 69.7, "Ta": 23.03, "Ti": 2.42}, "method": "The learned potential PET-MAD-S 1.6 cooled 6 melts of about 99 atoms (starting temperature 4200 to 4500 K) at 93 to 99 K/ps, with its pressure corrected to DFT's, to 45% of their starting temperature, and then to 300 K in a few ps. r²SCAN+rVV10 then relaxed each glass's atoms and volume at 0 K. Springs kept the hot anions from pairing. So fast a quench leaves more disorder than a real glass has, and the composition may really crystallise or unmix. VASP then calculated the cells in r²SCAN+rVV10 at one k-point, without spin. A cell counts as relaxed if no force is over 0.15 eV/Å. A learned potential proposes how the ions follow a strain or a field, and directions in which it slides are pinned. That can leave one cell's modulus a fifth too high. The moduli are Voigt's averages, an upper bound. Neighbours are counted within 1.32 times the cation's usual distance to its three nearest anions, and their means are over the cations. The mean bond length averages each kind of bond's median. The formation energy is from the elements' crystals and molecules, whose runs had their own cutoff and k-meshes, with no correction. The electrons' responses are plain r²SCAN's. The spectrum is of independent electrons on a finer mesh, with the empty bands raised by HSE06's shift. Tauc's line is fitted where α is 30,000 to 200,000 per cm, and no gap is given where it ends well below the cells' lowest transitions. The index is at 633 nm, from ε∞ in a finite field, with that spectrum's dispersion.", "check_against_measurements": {"summary": "Against measurements on dense films and bulk glasses of oxides and oxynitrides, this method's mean error, and its root-mean-square error in a change, were: density 1% low and 5% (45 cases); Young's modulus 18% low and 21% (29 cases); index 1% high and 3% (34 cases); dielectric constant κ 3% low and 37% (76 cases); Tauc gap 13% low and 23% (31 cases, and 1 with no value). Over amorphous materials of all sorts, they were 1% high and 2% for 50 bond lengths, and 1% high and 13% for 53 coordination numbers. No formation energy or thermal conductivity was compared.", "properties": {"density": {"bar": "met", "least_change_taken_as_resolved": "12%"}, "Young's modulus": {"bar": "missed, with an error in a change of 21% (23% among films), against a bar of 11% and 64% for predicting no change", "least_change_taken_as_resolved": "26%"}, "refractive index": {"bar": "missed, with an error in a change of 4.1% among films, against a bar of 3.5% and 19% for predicting no change", "least_change_taken_as_resolved": "7%"}, "dielectric constant κ": {"bar": "missed, with an error in a change of 37% (45% among films), against a bar of 15% and 90% for predicting no change", "least_change_taken_as_resolved": "57%"}, "Tauc gap": {"bar": "missed, with an error in a change of 23%, against a bar of 9% and 39% for predicting no change", "least_change_taken_as_resolved": "26%"}, "mean bond length": {"bar": "missed, with an error in a change of 2.7% among films, against a bar of 2% and 22% for predicting no change", "least_change_taken_as_resolved": "4%"}, "mean coordination number": {"bar": "missed, with an error in a change of 13% (15% among films), against a bar of 10% and 69% for predicting no change", "least_change_taken_as_resolved": "17%"}}}, "density_g_per_cm3": {"mean": 7.122, "standard_error": 0.055, "cells": 6}, "youngs_modulus_gpa": {"mean": 89.622, "standard_error": 4.029, "cells": 6}, "refractive_index": {"mean": 2.078, "standard_error": 0.011, "cells": 4}, "static_dielectric_constant": {"mean": 18.268, "standard_error": 0.909, "cells": 4}, "tauc_gap_ev": {"mean": 4.608, "standard_error": 0.103, "cells": 4}, "mean_coordination": {"mean": 5.917, "standard_error": 0.076, "cells": 6}, "mean_bond_length_angstrom": {"mean": 2.073, "standard_error": 0.009, "cells": 6}, "formation_energy_ev_per_atom": {"mean": -3.175, "standard_error": 0.006, "cells": 6}, "reuss_lower_bound_on_youngs_modulus_gpa": 78.726, "neighbours": {"La": {"O": {"number": 7.483, "median_distance_angstrom": 2.52}}, "O": {"La": {"number": 0.524, "median_distance_angstrom": 2.52}, "Ta": {"number": 1.872, "median_distance_angstrom": 1.96}, "Ti": {"number": 0.176, "median_distance_angstrom": 1.941}}, "Ta": {"O": {"number": 5.657, "median_distance_angstrom": 1.96}}, "Ti": {"O": {"number": 5.214, "median_distance_angstrom": 1.941}}}, "spectrum": {"note": "Near and below the gap it includes the defect states that so fast a quench leaves.", "photon_energy_ev": [3.6, 4.1, 4.6, 5.1, 5.6, 6.1, 6.6, 7.1, 7.6], "epsilon_2": [0.0, 0.0, 0.071, 0.463, 1.741, 3.412, 4.75, 5.5, 5.307]}, "notes_on_the_results": {"remarks": ["HSE06's highest filled and lowest empty levels at Γ, which may be a defect's, lie 4.53, 4.25, 4.57, 4.57 eV apart in the cells. It puts the six levels on each side of the gap 1.13 eV further apart, on average, than r²SCAN does.", "Tauc's line is fitted to the cells' mean r²SCAN spectrum of independent electrons, raised by that much, where α is 30,000 to 200,000 cm⁻¹. α first reaches 10,000 cm⁻¹ at 4.70 eV and 100,000 cm⁻¹ at 5.35 eV.", "The cells' own indices are 2.100, 2.072, 2.092, 2.049, and those cells' mean density is 7.148 g/cm³."]}, "run_times": ["melt and quench on the learned potential PET-MAD-S 1.6 (with VASP's single points, to correct its pressure), 6 runs (96 to 102 atoms): 5,693 to 10,340 s each on 4 vCPUs (AMD EPYC, Intel Xeon).", "r²SCAN+rVV10 relaxation in VASP, 6 runs (96 to 102 atoms): 1,183 to 7,700 s each on 16 vCPUs (AMD EPYC, Intel Xeon).", "r²SCAN response to a field in VASP, 4 runs (99 to 102 atoms): 2,013 to 5,810 s each on 16 vCPUs (AMD EPYC, Intel Xeon).", "r²SCAN+rVV10 force constants in VASP, 4 runs (99 to 102 atoms): 722 to 1,130 s each on 16 vCPUs (AMD EPYC, Intel Xeon).", "r²SCAN+rVV10 elastic constants in VASP, 6 runs (96 to 102 atoms): 1,374 to 4,269 s each on 16 vCPUs (AMD EPYC, Intel Xeon).", "HSE06 levels in VASP, 4 runs (99 to 102 atoms): 373 to 639 s each on 16 vCPUs (AMD EPYC).", "r²SCAN optical spectrum in VASP, 4 runs (99 to 102 atoms): 1,146 to 2,631 s each on 16 vCPUs (AMD EPYC, Intel Xeon).", "r²SCAN response to a field in VASP (again, by damped steps, as the Born charges had missed their sum rule) (102 atoms): 3,913 s on 16 vCPUs (Intel Xeon)."]}